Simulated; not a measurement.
{"formula": "Y3Al5O12", "space_group": "Ia-3d", "property": "a first look at the mean thermal expansion and, from orthorhombic up, each axis's", "method": {"name": "quasi-harmonic phonons in a learned potential, starting from the crystal as relaxed in r²SCAN", "program": "the learned potential PET-OMat", "settings": {"potential": "PET-OMat"}, "run_in": "PET-OMat", "by_quantity": ["bulk modulus: PET-OMat, Reuss's bound at 300 K, on a structure that the potential relaxed and DFT didn't", "Grüneisen parameter, linear thermal expansion: PET-OMat, quasi-harmonic to first order, on a structure that the potential relaxed and DFT didn't, at 300 K", "heat capacity: PET-OMat, quasi-harmonic to first order, at constant pressure, on a structure that the potential relaxed and DFT didn't, at 300 K", "mean linear thermal expansion: PET-OMat, quasi-harmonic to first order, on a structure that the potential relaxed and DFT didn't"], "in_general": "The potential, not DFT, relaxes the crystal, whose phonons are calculated with it pulled and pushed. Grüneisen's relation gives the expansion, at the volume of 0 K. A potential's phonons can change erratically with strain. Which axis expands most is often wrong. The potential gives the forces and stresses. Our own scripts relax the crystal and take its compliance and force constants by finite differences, phonopy interpolates those, and the scripts sum over the modes.", "caveats": ["This first-order formula was chosen here over the full quasi-harmonic one because it matched measured expansions better, and this crystal may have been among those compared."]}, "notes": ["Thermal expansion, quasi-harmonic to first order, in the learned potential PET-OMat, which learned PBE. The potential itself relaxed the crystal, to 11.09 Å³ per atom, and every value here is for that structure, which DFT didn't relax. The phonons are on a dense mesh, with the crystal pulled and pushed a little. It leaves out electrons, spins, defects, melting and other changes of phase, and any anharmonicity beyond the modes' shift with strain."], "structure": {"cell": {"a": 12.01}, "sites": [["Y", "24c", 0.125, 0, 0.25], ["Al", "16a", 0, 0, 0], ["Al", "24d", 0.375, 0, 0.25], ["O", "96h", 0.0307, 0.0504, 0.6489]], "relaxed_in": "r²SCAN", "starting_structure": "a measured one from the Crystallography Open Database"}, "values": {"mean_linear_thermal_expansion_at_300_K_by_a_learned_potential_in_10⁻⁶/K": 8.1, "mean_linear_thermal_expansion_from_300_to_1000_K_by_a_learned_potential_in_10⁻⁶/K": 9.8, "mean_Grüneisen_parameter_at_300_K_by_a_learned_potential": 1.48, "thermal_pressure_coefficient_at_300_K_by_a_learned_potential_in_MPa/K": 3.96, "Reuss_bulk_modulus_at_300_K_by_a_learned_potential_in_GPa": "161.2 (and 169.4 at 0 K without vibrations)", "heat_capacity_at_constant_pressure_at_300_K_by_a_learned_potential_in_J/(K·mol_of_atoms)": 18.2, "thermal_expansion_along_a_at_300_K_by_a_learned_potential_in_10⁻⁶/K": 8.1, "thermal_expansion_along_b_at_300_K_by_a_learned_potential_in_10⁻⁶/K": 8.1, "thermal_expansion_along_c_at_300_K_by_a_learned_potential_in_10⁻⁶/K": 8.1}, "notes_on_the_results": {"notes": ["At 300 K the mean linear coefficient is 8.1 × 10⁻⁶/K. The mean coefficient is 3.0 at 100 K, 6.3 at 200 K, 9.0 at 400 K, 9.6 at 500 K, 10.1 at 700 K, 10.4 at 1000 K and 10.5 at 1300 K, and averages 9.8 from 300 to 1000 K. The modes and the stiffness are kept as at 0 K, so a real crystal's coefficient usually rises further when hot.", "At 300 K the coefficient is the mean Grüneisen parameter, 1.48, times the heat capacity, 2.67 J/(K cm³), over three times the bulk modulus, 163.7 GPa by Reuss's bound, all at the volume that zero-point motion gives at 0 K. The first two multiply to the thermal pressure coefficient, by which the pressure rises at fixed volume: 3.96 MPa/K.", "The lowest third of the modes, at 202 cm⁻¹ on average and with 41% of their kinetic energy on Y, have a Grüneisen parameter of 1.82, and add 4.2 × 10⁻⁶/K to the mean coefficient. For the middle third (384 cm⁻¹, 68% on O) those are 1.30 and 2.5, and for the highest (641 cm⁻¹, 75% on O) 1.13 and 1.4.", "Zero-point motion changes the static crystal's volume by +0.86%, and warming to 300 K by a further +0.39%. That takes the bulk modulus from the static crystal's 169.4 GPa to 161.2. The heat capacity at 300 K is 18.0 J/(K·mol of atoms) at constant volume, and 18.2 at constant pressure."]}, "run_times": {"this_calculation": ["The learned potential PET-OMat, relaxation (80 atoms): 13 s on 4 vCPUs (Intel Xeon).", "The learned potential PET-OMat, relaxation, and quasi-harmonic phonons in supercells (80-atom unit cell): 2.1 min on 16 vCPUs (AMD EPYC).", "Together these used 34 vCPU-minutes."]}}